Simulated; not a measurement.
{"formula": "MnCoPdGa", "space_group": "F-43m", "property": "magnetocrystalline anisotropy and orbital moments", "method": {"name": "r²SCAN with spin–orbit coupling, by second variation with a local stand-in for r²SCAN's exchange–correlation kernel in the spins' response", "program": "dft", "known_error": "We haven't tested its orbital moments against measurements."}, "notes": ["Orbital moments are means over a site's atoms, within atomic spheres, in second variation, and positive where parallel to the atom's spin.", "The finest k-mesh has 729 points, with 43 empty bands and a smearing of 0.1 eV.", "The remaining notes are on the crystal's structure and ground state.", "r²SCAN puts the magnetic metals Cr, Fe and Co too low in energy beside many of their compounds, so one that has been made can seem unstable, most of all where that element is among its competing phases.", "r²SCAN can give a metal moments that are too large, or that the real one lacks, and can choose the wrong order."], "values": {"anisotropy_constant_MJ_per_m3": null, "spin_magnetisation_T": 1.13, "orbital_moments_μB": {"spins along a": {"Mn": 0.01, "Co": 0.042, "Pd": 0.012}}}, "structure": {"cell": {"a": 5.965}, "sites": [["Mn", "4a", 0, 0, 0], ["Co", "4c", 0.25, 0.25, 0.25], ["Pd", "4d", 0.75, 0.75, 0.75], ["Ga", "4b", 0.5, 0.5, 0.5]], "relaxed_in": "r²SCAN", "starting_structure": "a calculated one from the Open Quantum Materials Database"}, "ground_state": {"method": "r²SCAN", "program": "dft", "energy_above_hull_meV_per_atom": 16, "magnetic_order": "ferromagnetic"}, "notes_on_the_results": {"notes": ["Spin–orbit coupling is added to the collinear state by second variation. In r²SCAN the spin moments within atomic spheres are Mn 3.67, Co 1.46, Pd 0.22, Ga −0.08 μB.", "The crystal and its order are cubic, so to second order in the coupling no direction is favoured. The fourth-order constant that is left isn't calculated. In a metal it is usually some hundredths of a MJ/m³, but can be much more where an atom has a large orbital moment."]}, "run_times": {"this_property": ["r²SCAN single point with force-theorem magnetic anisotropy (4 atoms, 9×9×9 k-mesh, spin-polarised): 24 s on 4 vCPUs (AMD EPYC)."]}}